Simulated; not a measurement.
{"formula": "Sc2Fe2Co15", "space_group": "R-3m", "property": "magnetocrystalline anisotropy and orbital moments", "method": {"name": "r²SCAN with spin–orbit coupling, in the projected form, by second variation, summed by tetrahedra, without the spins' canting", "program": "dft", "known_error": "On 20 ferromagnetic metals in our tests, given their measured structures and orders, it had the measured easy direction for 16 and the anisotropy constant within a factor of two for 10, but another order can reverse its sign. r²SCAN has no unique form for spins that can tilt. On 60 random magnets with small cells, in the DFT code but with smearing, older PAW data and coarser k-meshes, the spin–orbit part in its multicollinear form, which we trust less, differed from the projected form's by a median of 21%, and had the other sign for 6."}, "notes": ["The anisotropy field is 2K/M, the magnetic hardness is √(K/μ₀M²), and the bound on the energy product is for a coercivity as large as that field.", "The anisotropy is for 0 K, and includes the dipolar energy. We haven't tested the orbital moments against measurements.", "An element's sites are numbered as they come in the structure.", "The remaining notes are on the crystal's structure and ground state.", "r²SCAN puts the magnetic metals Cr, Fe and Co too low in energy beside many of their compounds, so one that has been made can seem unstable, most of all where that element is among its competing phases.", "r²SCAN can give a metal moments that are too large, or that the real one lacks, and can choose the wrong order."], "structure": {"cell": {"a": 8.185, "c": 11.98}, "sites": [["Sc", "6c", 0, 0, 0.3479], ["Fe", "6c", 0, 0, 0.0994], ["Co", "9d", 0.5, 0, 0.5], ["Co", "18f", 0.2914, 0, 0], ["Co", "18h", 0.164, 0.836, 0.4835]], "relaxed_in": "r²SCAN", "starting_structure": "a calculated one from the Alexandria database"}, "values": {"anisotropy_constant_MJ_per_m3": 1.03, "anisotropy_energy_meV_per_magnetic_atom": 0.087, "easy_axis": "c", "direction_is_clear_of_the_k_point_error": true, "anisotropy_field_T": 1.7, "magnetic_hardness_parameter": 0.75, "bound_on_the_energy_product_kJ_per_m3": 459, "spin_magnetisation_T": 1.52, "orbital_moments_μB": {"spins along c": {"Sc": -0.026, "Fe": 0.065, "Co1": 0.077, "Co2": 0.094, "Co3": 0.087}, "spins along a": {"Sc": -0.021, "Fe": 0.06, "Co1": 0.073, "Co2": 0.082, "Co3": 0.084}}}, "ground_state": {"method": "r²SCAN", "program": "dft", "energy_above_hull_meV_per_atom": 40, "magnetic_order": "ferromagnetic"}, "notes_on_the_results": {"notes": ["Spin–orbit coupling is added to the collinear state by second variation. In r²SCAN the spin moments within atomic spheres are Sc −0.41, Fe 2.94, Co1 1.87, Co2 1.89, Co3 1.85 μB. The magnetic atoms are taken to be those of Fe, Co1, Co2 and Co3.", "The easy axis is c. Spins at right angles to it, along a, cost 0.087 meV per magnetic atom more, so K = 1.03 MJ/m³, to within about 0.06 from the k-points and how they are summed.", "In meV per magnetic atom, the energy along a less that along c is made of +0.096 from spin–orbit coupling in second variation with smearing, −0.010 from removing the smearing and +0.002 from the dipolar fields between the atoms (without a sample's shape). Half the change in each element's spin–orbit energy is Sc +0.000, Fe +0.002, Co +0.092. That splits what two elements cause together equally between them, and would add up to the first part if second order were exact.", "Orbital moments are means over a site's atoms, projected on orthogonalised (Löwdin) atomic orbitals, in second variation, and positive where parallel to the atom's spin.", "The dipolar part is summed over the spin density of the run without spin–orbit coupling. It leaves out each atom's field on itself, taking an atom to be all the points that lie nearest to it.", "In its projected form, r²SCAN sees the spin density only along the direction that is being tested, so a tilt of the spins away from that direction has no exchange field. Symmetry lets the spins cant when they lie along some of these directions. The projected form leaves out the energy of that canting, which can exceed the whole anisotropy, and reverse its sign.", "The finest k-mesh has 1,400 points. The directions' energies are summed on it by tetrahedra, which have no smearing but converge more slowly with the k-mesh. The density, the spin and orbital moments and the elements' shares have a Gaussian smearing of 0.1 eV. The PAW data and the cutoff, of 561 eV, are the defaults of the DFT code."]}, "run_times": {"this_property": ["r²SCAN single point (19 atoms, 175 k-points, spin-polarised): 20 s on 8 vCPUs (Intel Xeon).", "NumPy and SciPy, dipolar sum over the spin density: 6 s on 8 vCPUs (Intel Xeon).", "r²SCAN single point with force-theorem magnetic anisotropy, continued from the converged state (19 atoms, 175 k-points, 1,400-point k-mesh for the non-self-consistent bands, spin-polarised): 4.1 min on 8 vCPUs (Intel Xeon).", "Together these used 36 vCPU-minutes."]}}